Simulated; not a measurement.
{"material": "amorphous LaScO₃ on 4H-SiC", "family": "amorphous insulators on GaN and silicon carbide", "design": {"channel": "4H-SiC", "host": "La", "guest": "Sc", "share": 0.5, "nitrogen": 0}, "what": "one periodic stack of amorphous LaScO₃ and 4H-SiC(0001), with two interfaces", "formula": "La18Sc18C120H24O66Si120", "method": "Quenched from the melt with the learned potential PET-MAD, and partly relaxed in r²SCAN with the channel's inner planes held. The barriers use this stack's line-up, HSE06 edges for the channel, and dielectric-dependent PBE0 edges for the vibrating glass. The channel is two mirrored halves, whose backs are capped with hydrogen and face each other across a gap.", "check_against_measurements": {"summary": "Barriers for holes were compared with 18 photoemission values from three groups, mostly of simple oxides on GaN. A change of insulator within one group's values was 0.63 eV off, against 1.03 eV for predicting no change, but among the metal oxides alone it was hardly better than predicting no change. Barriers for electrons failed the same check (1.6 eV off, no better than no change), and oxynitrides, the interface's own dipole and the other properties are unchecked.", "properties": {"barrier for holes": {"bar": "missed, with an error in a change of 0.63 eV, where 0.5 was allowed and predicting no change gives 1.03", "least_change_taken_as_resolved": "0.65 eV"}}, "failed": {"barrier for electrons": "an error in a change of 1.63 eV, against a bar of 0.50 and 1.60 for predicting no change"}}, "known_limit": "Against 12 measured cases on GaN and SiC, ten of this method's conduction edges were within about 0.8 eV, as often high as low. MgO's was about 3 eV too low, and that of an oxide of Al and Ti 1.5 eV too high. So a change in the barrier for electrons between insulators was no better than predicting none.", "caveats": ["By our own rule, a cell is partly crystallised if its cations' strongest Bragg peak is over half a perfect crystal's. Glassy ones have 0.15 to 0.4 of it, and some lie between.", "The hybrid's gaps of these glasses can miss those of real films by about 2 eV either way. Silica's is 9.9 eV against a measured 8.9 (Afanas'ev and Stesmans, 2000), and MgO's barriers on GaN are 2.3 eV for holes and 0.1 for electrons, against a measured 1.2 and 2.8 (Supardan and colleagues, 2019)."], "quench_ps": 13.8, "partly_crystallised": false, "strongest_bragg_peak_of_the_cations": 0.26, "barriers_ev": {"electrons": -0.158, "holes": 2.476}, "r2scan_gap_at_one_k_point_ev": 2.529, "largest_force_left_ev_angstrom": 0.359, "structure_from_learned_potential": {"lattice_angstrom": [[9.228, 5.328, 0.0], [-9.228, 5.328, 0.0], [0.0, 0.0, 44.773]], "sites_fractional": [["Si", 0.9943, 0.5009, 0.6107], ["Si", 0.1707, 0.8358, 0.612], ["Si", 0.0025, 0.0009, 0.6126], ["Si", 0.1649, 0.3312, 0.6144], ["Si", 0.3237, 0.6605, 0.6123], ["Si", 0.3376, 0.1675, 0.6133], ["Si", 0.4963, 0.5022, 0.6122], ["Si", 0.6714, 0.836, 0.6124], ["Si", 0.4997, 0.9954, 0.6139], ["Si", 0.6651, 0.3325, 0.6104], ["Si", 0.8368, 0.6711, 0.6095], ["Si", 0.8333, 0.169, 0.6139], ["C", 0.1638, 0.667, 0.5975], ["C", 0.3371, 0.0013, 0.5986], ["C", 0.1689, 0.1675, 0.5994], ["C", 0.3291, 0.4975, 0.5986], ["C", 0.4982, 0.8285, 0.5994], ["C", 0.4992, 0.3358, 0.5981], ["C", 0.6665, 0.6677, 0.598], ["C", 0.8359, 0.0032, 0.5987], ["C", 0.6655, 0.1644, 0.5988], ["C", 0.8297, 0.5007, 0.5966], ["C", 0.0036, 0.8364, 0.5976], ["C", 0.9999, 0.3338, 0.599], ["Si", 0.1665, 0.6669, 0.5557], ["Si", 0.3343, 0.0004, 0.5563], ["Si", 0.1671, 0.167, 0.5566], ["Si", 0.3322, 0.4991, 0.5561], ["Si", 0.4995, 0.8325, 0.5565], ["Si", 0.4994, 0.3337, 0.5559], ["Si", 0.6662, 0.6667, 0.5557], ["Si", 0.8339, 0.0009, 0.5563], ["Si", 0.6663, 0.1657, 0.5562], ["Si", 0.8326, 0.5, 0.555], ["Si", 0.001, 0.8343, 0.5556], ["Si", 0.0001, 0.3329, 0.5564], ["C", 0.1667, 0.5, 0.5419], ["C", 0.3333, 0.8333, 0.5419], ["C", 0.1667, 1.0, 0.5419], ["C", 0.3333, 0.3333, 0.5419], ["C", 0.5, 0.6667, 0.5419], ["C", 0.5, 0.1667, 0.5419], ["C", 0.6667, 0.5, 0.5419], ["C", 0.8333, 0.8333, 0.5419], ["C", 0.6667, 1.0, 0.5419], ["C", 0.8333, 0.3333, 0.5419], ["C", 0.0, 0.6667, 0.5419], ["C", 0.0, 0.1667, 0.5419], ["Si", 0.1667, 0.5, 0.4996], ["Si", 0.3333, 0.8333, 0.4996], ["Si", 0.1667, 1.0, 0.4996], ["Si", 0.3333, 0.3333, 0.4996], ["Si", 0.5, 0.6667, 0.4996], ["Si", 0.5, 0.1667, 0.4996], ["Si", 0.6667, 0.5, 0.4996], ["Si", 0.8333, 0.8333, 0.4996], ["Si", 0.6667, 1.0, 0.4996], ["Si", 0.8333, 0.3333, 0.4996], ["Si", 0.0, 0.6667, 0.4996], ["Si", 0.0, 0.1667, 0.4996], ["C", 0.1667, 0.6667, 0.4855], ["C", 0.3333, 0.0, 0.4855], ["C", 0.1667, 0.1667, 0.4855], ["C", 0.3333, 0.5, 0.4855], ["C", 0.5, 0.8333, 0.4855], ["C", 0.5, 0.3333, 0.4855], ["C", 0.6667, 0.6667, 0.4855], ["C", 0.8333, 0.0, 0.4855], ["C", 0.6667, 0.1667, 0.4855], ["C", 0.8333, 0.5, 0.4855], ["C", 0.0, 0.8333, 0.4855], ["C", 0.0, 0.3333, 0.4855], ["Si", 0.1667, 0.6667, 0.4434], ["Si", 0.3333, 0.0, 0.4434], ["Si", 0.1667, 0.1667, 0.4434], ["Si", 0.3333, 0.5, 0.4434], ["Si", 0.5, 0.8333, 0.4434], ["Si", 0.5, 0.3333, 0.4434], ["Si", 0.6667, 0.6667, 0.4434], ["Si", 0.8333, 0.0, 0.4434], ["Si", 0.6667, 0.1667, 0.4434], ["Si", 0.8333, 0.5, 0.4434], ["Si", 0.0, 0.8333, 0.4434], ["Si", 0.0, 0.3333, 0.4434], ["C", 1.0, 0.5, 0.4294], ["C", 0.1667, 0.8333, 0.4294], ["C", 0.0, 0.0, 0.4294], ["C", 0.1667, 0.3333, 0.4294], ["C", 0.3333, 0.6667, 0.4294], ["C", 0.3333, 0.1667, 0.4294], ["C", 0.5, 0.5, 0.4294], ["C", 0.6667, 0.8333, 0.4294], ["C", 0.5, 1.0, 0.4294], ["C", 0.6667, 0.3333, 0.4294], ["C", 0.8333, 0.6667, 0.4294], ["C", 0.8333, 0.1667, 0.4294], ["Si", 1.0, 0.5, 0.3871], ["Si", 0.1667, 0.8333, 0.3871], ["Si", 0.0, 0.0, 0.3871], ["Si", 0.1667, 0.3333, 0.3871], ["Si", 0.3333, 0.6667, 0.3871], ["Si", 0.3333, 0.1667, 0.3871], ["Si", 0.5, 0.5, 0.3871], ["Si", 0.6667, 0.8333, 0.3871], ["Si", 0.5, 1.0, 0.3871], ["Si", 0.6667, 0.3333, 0.3871], ["Si", 0.8333, 0.6667, 0.3871], ["Si", 0.8333, 0.1667, 0.3871], ["C", 0.1667, 0.6667, 0.373], ["C", 0.3333, 0.0, 0.373], ["C", 0.1667, 0.1667, 0.373], ["C", 0.3333, 0.5, 0.373], ["C", 0.5, 0.8333, 0.373], ["C", 0.5, 0.3333, 0.373], ["C", 0.6667, 0.6667, 0.373], ["C", 0.8333, 0.0, 0.373], ["C", 0.6667, 0.1667, 0.373], ["C", 0.8333, 0.5, 0.373], ["C", 0.0, 0.8333, 0.373], ["C", 0.0, 0.3333, 0.373], ["H", 0.1667, 0.6667, 0.3491], ["H", 0.3333, 0.0, 0.3491], ["H", 0.1667, 0.1667, 0.3491], ["H", 0.3333, 0.5, 0.3491], ["H", 0.5, 0.8333, 0.3491], ["H", 0.5, 0.3333, 0.3491], ["H", 0.6667, 0.6667, 0.3491], ["H", 0.8333, 0.0, 0.3491], ["H", 0.6667, 0.1667, 0.3491], ["H", 0.8333, 0.5, 0.3491], ["H", 0.0, 0.8333, 0.3491], ["H", 0.0, 0.3333, 0.3491], ["Si", 0.0023, 0.5025, 0.0014], ["Si", 0.1657, 0.8359, 0.0008], ["Si", 0.0013, 0.0016, 0.0005], ["Si", 0.1718, 0.3372, 0.9999], ["Si", 0.3379, 0.6707, 0.9995], ["Si", 0.3354, 0.1693, 1.0], ["Si", 0.5017, 0.5033, 1.0], ["Si", 0.6727, 0.8404, 0.9984], ["Si", 0.5062, 0.0068, 0.9991], ["Si", 0.6728, 0.3385, 0.9991], ["Si", 0.8349, 0.6727, 0.0003], ["Si", 0.8413, 0.1689, 0.0002], ["C", 0.17, 0.6702, 0.0138], ["C", 0.3363, 0.0028, 0.0136], ["C", 0.1693, 0.1689, 0.0139], ["C", 0.3365, 0.504, 0.0141], ["C", 0.5047, 0.8387, 0.0132], ["C", 0.5034, 0.3356, 0.0133], ["C", 0.6673, 0.6709, 0.0136], ["C", 0.8363, 0.0019, 0.0146], ["C", 0.6726, 0.1715, 0.0129], ["C", 0.8356, 0.5043, 0.014], ["C", 0.0017, 0.8365, 0.0149], ["C", 0.0044, 0.3366, 0.0146], ["Si", 0.1674, 0.6673, 0.0562], ["Si", 0.3339, 0.0005, 0.0561], ["Si", 0.167, 0.167, 0.0562], ["Si", 0.3339, 0.5009, 0.0562], ["Si", 0.5011, 0.8343, 0.0557], ["Si", 0.5007, 0.3337, 0.0559], ["Si", 0.6665, 0.6677, 0.0559], ["Si", 0.8335, 0.9999, 0.0563], ["Si", 0.6676, 0.1674, 0.0558], ["Si", 0.8333, 0.5005, 0.0562], ["Si", 0.0001, 0.8338, 0.0566], ["Si", 0.0007, 0.3337, 0.0564], ["C", 0.1667, 0.5, 0.0702], ["C", 0.3333, 0.8333, 0.0702], ["C", 0.1667, 1.0, 0.0702], ["C", 0.3333, 0.3333, 0.0702], ["C", 0.5, 0.6667, 0.0702], ["C", 0.5, 0.1667, 0.0702], ["C", 0.6667, 0.5, 0.0702], ["C", 0.8333, 0.8333, 0.0702], ["C", 0.6667, 1.0, 0.0702], ["C", 0.8333, 0.3333, 0.0702], ["C", 0.0, 0.6667, 0.0702], ["C", 0.0, 0.1667, 0.0702], ["Si", 0.1667, 0.5, 0.1125], ["Si", 0.3333, 0.8333, 0.1125], ["Si", 0.1667, 1.0, 0.1125], ["Si", 0.3333, 0.3333, 0.1125], ["Si", 0.5, 0.6667, 0.1125], ["Si", 0.5, 0.1667, 0.1125], ["Si", 0.6667, 0.5, 0.1125], ["Si", 0.8333, 0.8333, 0.1125], ["Si", 0.6667, 1.0, 0.1125], ["Si", 0.8333, 0.3333, 0.1125], ["Si", 0.0, 0.6667, 0.1125], ["Si", 0.0, 0.1667, 0.1125], ["C", 0.1667, 0.6667, 0.1266], ["C", 0.3333, 0.0, 0.1266], ["C", 0.1667, 0.1667, 0.1266], ["C", 0.3333, 0.5, 0.1266], ["C", 0.5, 0.8333, 0.1266], ["C", 0.5, 0.3333, 0.1266], ["C", 0.6667, 0.6667, 0.1266], ["C", 0.8333, 0.0, 0.1266], ["C", 0.6667, 0.1667, 0.1266], ["C", 0.8333, 0.5, 0.1266], ["C", 0.0, 0.8333, 0.1266], ["C", 0.0, 0.3333, 0.1266], ["Si", 0.1667, 0.6667, 0.1687], ["Si", 0.3333, 0.0, 0.1687], ["Si", 0.1667, 0.1667, 0.1687], ["Si", 0.3333, 0.5, 0.1687], ["Si", 0.5, 0.8333, 0.1687], ["Si", 0.5, 0.3333, 0.1687], ["Si", 0.6667, 0.6667, 0.1687], ["Si", 0.8333, 0.0, 0.1687], ["Si", 0.6667, 0.1667, 0.1687], ["Si", 0.8333, 0.5, 0.1687], ["Si", 0.0, 0.8333, 0.1687], ["Si", 0.0, 0.3333, 0.1687], ["C", 1.0, 0.5, 0.1826], ["C", 0.1667, 0.8333, 0.1826], ["C", 0.0, 0.0, 0.1826], ["C", 0.1667, 0.3333, 0.1826], ["C", 0.3333, 0.6667, 0.1826], ["C", 0.3333, 0.1667, 0.1826], ["C", 0.5, 0.5, 0.1826], ["C", 0.6667, 0.8333, 0.1826], ["C", 0.5, 1.0, 0.1826], ["C", 0.6667, 0.3333, 0.1826], ["C", 0.8333, 0.6667, 0.1826], ["C", 0.8333, 0.1667, 0.1826], ["Si", 1.0, 0.5, 0.2249], ["Si", 0.1667, 0.8333, 0.2249], ["Si", 0.0, 0.0, 0.2249], ["Si", 0.1667, 0.3333, 0.2249], ["Si", 0.3333, 0.6667, 0.2249], ["Si", 0.3333, 0.1667, 0.2249], ["Si", 0.5, 0.5, 0.2249], ["Si", 0.6667, 0.8333, 0.2249], ["Si", 0.5, 1.0, 0.2249], ["Si", 0.6667, 0.3333, 0.2249], ["Si", 0.8333, 0.6667, 0.2249], ["Si", 0.8333, 0.1667, 0.2249], ["C", 0.1667, 0.6667, 0.239], ["C", 0.3333, 0.0, 0.239], ["C", 0.1667, 0.1667, 0.239], ["C", 0.3333, 0.5, 0.239], ["C", 0.5, 0.8333, 0.239], ["C", 0.5, 0.3333, 0.239], ["C", 0.6667, 0.6667, 0.239], ["C", 0.8333, 0.0, 0.239], ["C", 0.6667, 0.1667, 0.239], ["C", 0.8333, 0.5, 0.239], ["C", 0.0, 0.8333, 0.239], ["C", 0.0, 0.3333, 0.239], ["H", 0.1667, 0.6667, 0.2629], ["H", 0.3333, 0.0, 0.2629], ["H", 0.1667, 0.1667, 0.2629], ["H", 0.3333, 0.5, 0.2629], ["H", 0.5, 0.8333, 0.2629], ["H", 0.5, 0.3333, 0.2629], ["H", 0.6667, 0.6667, 0.2629], ["H", 0.8333, 0.0, 0.2629], ["H", 0.6667, 0.1667, 0.2629], ["H", 0.8333, 0.5, 0.2629], ["H", 0.0, 0.8333, 0.2629], ["H", 0.0, 0.3333, 0.2629], ["O", 0.374, 0.0956, 0.7184], ["La", 0.704, 0.2106, 0.8184], ["La", 0.6007, 0.0919, 0.8987], ["O", 0.6759, 0.3467, 0.9618], ["O", 0.9456, 0.614, 0.8045], ["O", 0.8422, 0.6794, 0.647], ["La", 0.2226, 0.7161, 0.8778], ["O", 0.7331, 0.5974, 0.8395], ["O", 0.4784, 0.24, 0.8989], ["Sc", 0.3388, 0.8487, 0.9428], ["O", 0.4993, 0.5786, 0.8682], ["O", 0.1737, 0.8401, 0.6486], ["O", 0.0416, 0.5001, 0.7481], ["O", 0.2616, 0.9361, 0.9085], ["Sc", 0.5902, 0.4381, 0.8698], ["O", 0.1747, 0.3414, 0.9637], ["O", 0.8248, 0.3091, 0.7141], ["Sc", 0.2741, 0.4597, 0.7472], ["Sc", 0.9316, 0.2686, 0.7443], ["O", 0.0279, 0.9597, 0.7054], ["La", 0.4878, 0.7558, 0.6806], ["O", 0.6487, 0.5162, 0.9126], ["La", 0.7055, 0.8244, 0.8484], ["O", 0.6829, 0.7666, 0.7181], ["O", 0.6872, 0.8431, 0.6492], ["O", 0.11, 0.4885, 0.9054], ["O", 0.5188, 0.8062, 0.8165], ["O", 0.1697, 0.2469, 0.8421], ["La", 0.3839, 0.4767, 0.8209], ["Sc", 0.6212, 0.5685, 0.7357], ["O", 0.4614, 0.3079, 0.8359], ["O", 0.0828, 0.5244, 0.8412], ["O", 0.0049, 0.9929, 0.6496], ["O", 0.8608, 0.1908, 0.9095], ["O", 0.1078, 0.3086, 0.7194], ["O", 0.1624, 0.8412, 0.9638], ["O", 0.5148, 0.0495, 0.7836], ["O", 0.4963, 0.4969, 0.9634], ["O", 0.5007, 0.5131, 0.6494], ["O", 0.7344, 0.8804, 0.8993], ["La", 0.0207, 0.1318, 0.801], ["La", 0.0133, 0.2964, 0.8696], ["O", 0.3346, 0.1712, 0.9626], ["La", 0.2771, 0.1125, 0.866], ["O", 0.8646, 0.0428, 0.7519], ["La", 0.8797, 0.57, 0.9289], ["Sc", 0.6725, 0.51, 0.6646], ["O", 0.2564, 0.2909, 0.778], ["O", 0.0006, 0.9964, 0.9638], ["Sc", 0.4008, 0.9029, 0.8148], ["Sc", 0.0858, 0.5356, 0.793], ["O", 0.9972, 0.4962, 0.9647], ["La", 0.8417, 0.0161, 0.6844], ["La", 0.5403, 0.6777, 0.9244], ["O", 0.5025, 0.9823, 0.6504], ["Sc", 0.513, 0.3421, 0.9397], ["O", 0.0795, 0.0888, 0.9065], ["La", 0.4184, 0.2202, 0.764], ["La", 0.2454, 0.2108, 0.6887], ["O", 0.1378, 0.9674, 0.7651], ["Sc", 0.0158, 0.8135, 0.6725], ["Sc", 0.0817, 0.8336, 0.8009], ["La", 0.0921, 0.478, 0.6819], ["O", 0.2973, 0.6415, 0.6488], ["O", 0.9328, 0.2986, 0.7902], ["O", 0.5041, 0.012, 0.9621], ["O", 0.216, 0.9033, 0.8357], ["O", 0.3452, 0.6815, 0.9629], ["O", 0.5961, 0.9692, 0.711], ["O", 0.3527, 0.673, 0.7271], ["Sc", 0.8704, 0.5166, 0.7317], ["O", 0.9748, 0.5029, 0.6464], ["O", 0.7604, 0.3585, 0.8629], ["Sc", 0.9399, 0.8983, 0.7456], ["O", 0.5156, 0.0399, 0.8508], ["O", 0.8382, 0.683, 0.9643], ["O", 0.0369, 0.6804, 0.7044], ["O", 0.664, 0.3377, 0.6472], ["Sc", 0.7566, 0.6133, 0.7934], ["Sc", 0.166, 0.0187, 0.937], ["O", 0.861, 0.1684, 0.9641], ["O", 0.8963, 0.8602, 0.803], ["O", 0.9936, 0.6798, 0.8836], ["O", 0.6671, 0.4205, 0.7679], ["O", 0.2677, 0.5389, 0.7872], ["O", 0.5837, 0.6309, 0.7771], ["O", 0.3523, 0.174, 0.6498], ["O", 0.4402, 0.8257, 0.9065], ["O", 0.8316, 0.1692, 0.6507], ["La", 0.2407, 0.8344, 0.7339], ["O", 0.1631, 0.3277, 0.6515], ["Sc", 0.0256, 0.3524, 0.9414], ["Sc", 0.8656, 0.0164, 0.9316], ["Sc", 0.9033, 0.5577, 0.8489], ["O", 0.415, 0.4102, 0.7262], ["O", 0.8307, 0.096, 0.8376], ["O", 0.6962, 0.4785, 0.7058], ["La", 0.5858, 0.1609, 0.6872], ["La", 0.5913, 0.8531, 0.7588], ["O", 0.226, 0.7747, 0.7841], ["O", 0.6873, 0.8551, 0.9617], ["O", 0.8562, 0.6862, 0.7511]]}, "structure_after_r2scan": {"lattice_angstrom": [[9.228, 5.328, 0.0], [-9.228, 5.328, 0.0], [0.0, 0.0, 44.773]], "sites_fractional": [["Si", 0.9961, 0.5036, 0.6108], ["Si", 0.1713, 0.8359, 0.6121], ["Si", 0.0025, 0.0001, 0.6123], ["Si", 0.167, 0.3307, 0.6137], ["Si", 0.3246, 0.6603, 0.612], ["Si", 0.3386, 0.1674, 0.6134], ["Si", 0.4974, 0.5024, 0.6119], ["Si", 0.6701, 0.8353, 0.6121], ["Si", 0.5013, 0.9955, 0.6136], ["Si", 0.6653, 0.33, 0.6108], ["Si", 0.8332, 0.6675, 0.6097], ["Si", 0.8361, 0.1706, 0.613], ["C", 0.1653, 0.6682, 0.5973], ["C", 0.3376, 0.0014, 0.5987], ["C", 0.1694, 0.166, 0.5991], ["C", 0.3305, 0.4974, 0.5983], ["C", 0.4982, 0.8285, 0.5991], ["C", 0.5002, 0.3354, 0.5983], ["C", 0.6662, 0.6677, 0.5977], ["C", 0.8361, 0.0028, 0.5986], ["C", 0.6668, 0.164, 0.5986], ["C", 0.8291, 0.4989, 0.5968], ["C", 0.0019, 0.8339, 0.598], ["C", 0.0021, 0.3359, 0.5989], ["Si", 0.1667, 0.6672, 0.5556], ["Si", 0.3344, 0.0003, 0.5563], ["Si", 0.1673, 0.1667, 0.5564], ["Si", 0.3325, 0.4991, 0.556], ["Si", 0.4994, 0.8323, 0.5564], ["Si", 0.4996, 0.3336, 0.556], ["Si", 0.6662, 0.6667, 0.5556], ["Si", 0.8339, 0.0008, 0.5562], ["Si", 0.6665, 0.1658, 0.5561], ["Si", 0.8323, 0.4996, 0.5552], ["Si", 0.0006, 0.8336, 0.5557], ["Si", 0.0006, 0.3336, 0.5563], ["C", 0.1667, 0.5, 0.5419], ["C", 0.3333, 0.8333, 0.5419], ["C", 0.1667, 1.0, 0.5419], ["C", 0.3333, 0.3333, 0.5419], ["C", 0.5, 0.6667, 0.5419], ["C", 0.5, 0.1667, 0.5419], ["C", 0.6667, 0.5, 0.5419], ["C", 0.8333, 0.8333, 0.5419], ["C", 0.6667, 1.0, 0.5419], ["C", 0.8333, 0.3333, 0.5419], ["C", 0.0, 0.6667, 0.5419], ["C", 0.0, 0.1667, 0.5419], ["Si", 0.1667, 0.5, 0.4996], ["Si", 0.3333, 0.8333, 0.4996], ["Si", 0.1667, 1.0, 0.4996], ["Si", 0.3333, 0.3333, 0.4996], ["Si", 0.5, 0.6667, 0.4996], ["Si", 0.5, 0.1667, 0.4996], ["Si", 0.6667, 0.5, 0.4996], ["Si", 0.8333, 0.8333, 0.4996], ["Si", 0.6667, 1.0, 0.4996], ["Si", 0.8333, 0.3333, 0.4996], ["Si", 0.0, 0.6667, 0.4996], ["Si", 0.0, 0.1667, 0.4996], ["C", 0.1667, 0.6667, 0.4855], ["C", 0.3333, 0.0, 0.4855], ["C", 0.1667, 0.1667, 0.4855], ["C", 0.3333, 0.5, 0.4855], ["C", 0.5, 0.8333, 0.4855], ["C", 0.5, 0.3333, 0.4855], ["C", 0.6667, 0.6667, 0.4855], ["C", 0.8333, 0.0, 0.4855], ["C", 0.6667, 0.1667, 0.4855], ["C", 0.8333, 0.5, 0.4855], ["C", 0.0, 0.8333, 0.4855], ["C", 0.0, 0.3333, 0.4855], ["Si", 0.1667, 0.6667, 0.4434], ["Si", 0.3333, 0.0, 0.4434], ["Si", 0.1667, 0.1667, 0.4434], ["Si", 0.3333, 0.5, 0.4434], ["Si", 0.5, 0.8333, 0.4434], ["Si", 0.5, 0.3333, 0.4434], ["Si", 0.6667, 0.6667, 0.4434], ["Si", 0.8333, 0.0, 0.4434], ["Si", 0.6667, 0.1667, 0.4434], ["Si", 0.8333, 0.5, 0.4434], ["Si", 0.0, 0.8333, 0.4434], ["Si", 0.0, 0.3333, 0.4434], ["C", 1.0, 0.5, 0.4294], ["C", 0.1667, 0.8333, 0.4294], ["C", 0.0, 0.0, 0.4294], ["C", 0.1667, 0.3333, 0.4294], ["C", 0.3333, 0.6667, 0.4294], ["C", 0.3333, 0.1667, 0.4294], ["C", 0.5, 0.5, 0.4294], ["C", 0.6667, 0.8333, 0.4294], ["C", 0.5, 1.0, 0.4294], ["C", 0.6667, 0.3333, 0.4294], ["C", 0.8333, 0.6667, 0.4294], ["C", 0.8333, 0.1667, 0.4294], ["Si", 1.0, 0.5, 0.3871], ["Si", 0.1667, 0.8333, 0.3871], ["Si", 0.0, 0.0, 0.3871], ["Si", 0.1667, 0.3333, 0.3871], ["Si", 0.3333, 0.6667, 0.3871], ["Si", 0.3333, 0.1667, 0.3871], ["Si", 0.5, 0.5, 0.3871], ["Si", 0.6667, 0.8333, 0.3871], ["Si", 0.5, 1.0, 0.3871], ["Si", 0.6667, 0.3333, 0.3871], ["Si", 0.8333, 0.6667, 0.3871], ["Si", 0.8333, 0.1667, 0.3871], ["C", 0.1667, 0.6667, 0.373], ["C", 0.3333, 0.0, 0.373], ["C", 0.1667, 0.1667, 0.373], ["C", 0.3333, 0.5, 0.373], ["C", 0.5, 0.8333, 0.373], ["C", 0.5, 0.3333, 0.373], ["C", 0.6667, 0.6667, 0.373], ["C", 0.8333, 0.0, 0.373], ["C", 0.6667, 0.1667, 0.373], ["C", 0.8333, 0.5, 0.373], ["C", 0.0, 0.8333, 0.373], ["C", 0.0, 0.3333, 0.373], ["H", 0.1667, 0.6667, 0.3491], ["H", 0.3333, 0.0, 0.3491], ["H", 0.1667, 0.1667, 0.3491], ["H", 0.3333, 0.5, 0.3491], ["H", 0.5, 0.8333, 0.3491], ["H", 0.5, 0.3333, 0.3491], ["H", 0.6667, 0.6667, 0.3491], ["H", 0.8333, 0.0, 0.3491], ["H", 0.6667, 0.1667, 0.3491], ["H", 0.8333, 0.5, 0.3491], ["H", 0.0, 0.8333, 0.3491], ["H", 0.0, 0.3333, 0.3491], ["Si", 0.0004, 0.4993, 0.0003], ["Si", 0.1633, 0.8332, 0.0007], ["Si", 0.9991, 0.9993, 0.0008], ["Si", 0.1694, 0.3343, 0.0001], ["Si", 0.3355, 0.6679, 0.9993], ["Si", 0.3327, 0.1666, 0.0003], ["Si", 0.4992, 0.5, 0.0005], ["Si", 0.6699, 0.8374, 0.999], ["Si", 0.5023, 0.003, 0.9987], ["Si", 0.6705, 0.3355, 0.999], ["Si", 0.833, 0.6711, 0.0004], ["Si", 0.8383, 0.1654, 0.0002], ["C", 0.1674, 0.6673, 0.0133], ["C", 0.3338, 0.0002, 0.0136], ["C", 0.1672, 0.1668, 0.0141], ["C", 0.3343, 0.5017, 0.014], ["C", 0.502, 0.836, 0.0131], ["C", 0.5016, 0.333, 0.0135], ["C", 0.6653, 0.6681, 0.0137], ["C", 0.8341, 0.9993, 0.0147], ["C", 0.6698, 0.1683, 0.0126], ["C", 0.8344, 0.5022, 0.0134], ["C", 0.9999, 0.8342, 0.0149], ["C", 0.002, 0.3344, 0.0144], ["Si", 0.1668, 0.6666, 0.0559], ["Si", 0.3334, 0.9999, 0.056], ["Si", 0.1666, 0.1666, 0.0562], ["Si", 0.3334, 0.5006, 0.0561], ["Si", 0.5005, 0.8338, 0.0556], ["Si", 0.5004, 0.333, 0.056], ["Si", 0.6662, 0.6672, 0.056], ["Si", 0.8332, 0.9995, 0.0564], ["Si", 0.6671, 0.1668, 0.0556], ["Si", 0.8333, 0.5001, 0.0559], ["Si", 0.9999, 0.8334, 0.0565], ["Si", 0.0003, 0.3334, 0.0562], ["C", 0.1667, 0.5, 0.0702], ["C", 0.3333, 0.8333, 0.0702], ["C", 0.1667, 1.0, 0.0702], ["C", 0.3333, 0.3333, 0.0702], ["C", 0.5, 0.6667, 0.0702], ["C", 0.5, 0.1667, 0.0702], ["C", 0.6667, 0.5, 0.0702], ["C", 0.8333, 0.8333, 0.0702], ["C", 0.6667, 1.0, 0.0702], ["C", 0.8333, 0.3333, 0.0702], ["C", 0.0, 0.6667, 0.0702], ["C", 0.0, 0.1667, 0.0702], ["Si", 0.1667, 0.5, 0.1125], ["Si", 0.3333, 0.8333, 0.1125], ["Si", 0.1667, 1.0, 0.1125], ["Si", 0.3333, 0.3333, 0.1125], ["Si", 0.5, 0.6667, 0.1125], ["Si", 0.5, 0.1667, 0.1125], ["Si", 0.6667, 0.5, 0.1125], ["Si", 0.8333, 0.8333, 0.1125], ["Si", 0.6667, 1.0, 0.1125], ["Si", 0.8333, 0.3333, 0.1125], ["Si", 0.0, 0.6667, 0.1125], ["Si", 0.0, 0.1667, 0.1125], ["C", 0.1667, 0.6667, 0.1266], ["C", 0.3333, 0.0, 0.1266], ["C", 0.1667, 0.1667, 0.1266], ["C", 0.3333, 0.5, 0.1266], ["C", 0.5, 0.8333, 0.1266], ["C", 0.5, 0.3333, 0.1266], ["C", 0.6667, 0.6667, 0.1266], ["C", 0.8333, 0.0, 0.1266], ["C", 0.6667, 0.1667, 0.1266], ["C", 0.8333, 0.5, 0.1266], ["C", 0.0, 0.8333, 0.1266], ["C", 0.0, 0.3333, 0.1266], ["Si", 0.1667, 0.6667, 0.1687], ["Si", 0.3333, 0.0, 0.1687], ["Si", 0.1667, 0.1667, 0.1687], ["Si", 0.3333, 0.5, 0.1687], ["Si", 0.5, 0.8333, 0.1687], ["Si", 0.5, 0.3333, 0.1687], ["Si", 0.6667, 0.6667, 0.1687], ["Si", 0.8333, 0.0, 0.1687], ["Si", 0.6667, 0.1667, 0.1687], ["Si", 0.8333, 0.5, 0.1687], ["Si", 0.0, 0.8333, 0.1687], ["Si", 0.0, 0.3333, 0.1687], ["C", 1.0, 0.5, 0.1826], ["C", 0.1667, 0.8333, 0.1826], ["C", 0.0, 0.0, 0.1826], ["C", 0.1667, 0.3333, 0.1826], ["C", 0.3333, 0.6667, 0.1826], ["C", 0.3333, 0.1667, 0.1826], ["C", 0.5, 0.5, 0.1826], ["C", 0.6667, 0.8333, 0.1826], ["C", 0.5, 1.0, 0.1826], ["C", 0.6667, 0.3333, 0.1826], ["C", 0.8333, 0.6667, 0.1826], ["C", 0.8333, 0.1667, 0.1826], ["Si", 1.0, 0.5, 0.2249], ["Si", 0.1667, 0.8333, 0.2249], ["Si", 0.0, 0.0, 0.2249], ["Si", 0.1667, 0.3333, 0.2249], ["Si", 0.3333, 0.6667, 0.2249], ["Si", 0.3333, 0.1667, 0.2249], ["Si", 0.5, 0.5, 0.2249], ["Si", 0.6667, 0.8333, 0.2249], ["Si", 0.5, 1.0, 0.2249], ["Si", 0.6667, 0.3333, 0.2249], ["Si", 0.8333, 0.6667, 0.2249], ["Si", 0.8333, 0.1667, 0.2249], ["C", 0.1667, 0.6667, 0.239], ["C", 0.3333, 0.0, 0.239], ["C", 0.1667, 0.1667, 0.239], ["C", 0.3333, 0.5, 0.239], ["C", 0.5, 0.8333, 0.239], ["C", 0.5, 0.3333, 0.239], ["C", 0.6667, 0.6667, 0.239], ["C", 0.8333, 0.0, 0.239], ["C", 0.6667, 0.1667, 0.239], ["C", 0.8333, 0.5, 0.239], ["C", 0.0, 0.8333, 0.239], ["C", 0.0, 0.3333, 0.239], ["H", 0.1667, 0.6667, 0.2629], ["H", 0.3333, 0.0, 0.2629], ["H", 0.1667, 0.1667, 0.2629], ["H", 0.3333, 0.5, 0.2629], ["H", 0.5, 0.8333, 0.2629], ["H", 0.5, 0.3333, 0.2629], ["H", 0.6667, 0.6667, 0.2629], ["H", 0.8333, 0.0, 0.2629], ["H", 0.6667, 0.1667, 0.2629], ["H", 0.8333, 0.5, 0.2629], ["H", 0.0, 0.8333, 0.2629], ["H", 0.0, 0.3333, 0.2629], ["O", 0.3393, 0.0693, 0.718], ["La", 0.674, 0.1891, 0.8157], ["La", 0.5752, 0.0824, 0.8967], ["O", 0.6722, 0.3433, 0.9616], ["O", 0.9157, 0.5736, 0.8053], ["O", 0.8293, 0.6687, 0.6473], ["La", 0.2287, 0.6598, 0.8772], ["O", 0.7217, 0.5702, 0.8438], ["O", 0.4655, 0.2366, 0.8984], ["Sc", 0.3319, 0.8435, 0.9417], ["O", 0.4644, 0.5561, 0.8695], ["O", 0.1733, 0.8427, 0.6487], ["O", 0.0142, 0.4618, 0.7458], ["O", 0.2699, 0.9443, 0.909], ["Sc", 0.5554, 0.4277, 0.8704], ["O", 0.1705, 0.3352, 0.9638], ["O", 0.7837, 0.2659, 0.7145], ["Sc", 0.2332, 0.4215, 0.7444], ["Sc", 0.8999, 0.2357, 0.7437], ["O", 0.9917, 0.9286, 0.7038], ["La", 0.4812, 0.7231, 0.6816], ["O", 0.641, 0.5086, 0.9124], ["La", 0.6676, 0.7948, 0.85], ["O", 0.6557, 0.7316, 0.7222], ["O", 0.6829, 0.8413, 0.649], ["O", 0.1125, 0.4451, 0.9027], ["O", 0.4404, 0.7507, 0.8266], ["O", 0.1294, 0.2059, 0.8404], ["La", 0.3303, 0.4497, 0.821], ["Sc", 0.5901, 0.5257, 0.7402], ["O", 0.4324, 0.3022, 0.8355], ["O", 0.0848, 0.4941, 0.8379], ["O", 0.0049, 0.9933, 0.6494], ["O", 0.8325, 0.1615, 0.9096], ["O", 0.0651, 0.2594, 0.7158], ["O", 0.1586, 0.8369, 0.9635], ["O", 0.4885, 0.0043, 0.7828], ["O", 0.4925, 0.4907, 0.9639], ["O", 0.5035, 0.515, 0.6491], ["O", 0.7321, 0.8524, 0.8995], ["La", 0.9815, 0.0854, 0.8002], ["La", 0.9738, 0.253, 0.8687], ["O", 0.331, 0.1677, 0.9629], ["La", 0.2544, 0.0892, 0.8658], ["O", 0.8265, 0.0068, 0.7509], ["La", 0.8726, 0.5686, 0.9297], ["Sc", 0.6633, 0.495, 0.6658], ["O", 0.2122, 0.2664, 0.7772], ["O", 0.9977, 0.994, 0.9641], ["Sc", 0.3613, 0.8782, 0.8157], ["Sc", 0.0631, 0.5091, 0.7912], ["O", 0.9953, 0.4897, 0.9632], ["La", 0.8393, 0.0177, 0.6821], ["La", 0.5355, 0.6699, 0.9269], ["O", 0.5082, 0.9846, 0.6501], ["Sc", 0.5068, 0.3357, 0.9402], ["O", 0.066, 0.0709, 0.9064], ["La", 0.3643, 0.1816, 0.766], ["La", 0.2203, 0.1774, 0.688], ["O", 0.0871, 0.9499, 0.7657], ["Sc", 0.0058, 0.7953, 0.6717], ["Sc", 0.0418, 0.8, 0.7978], ["La", 0.0847, 0.4563, 0.68], ["O", 0.2982, 0.6385, 0.6483], ["O", 0.9074, 0.2697, 0.789], ["O", 0.4949, 0.0042, 0.9618], ["O", 0.1849, 0.9016, 0.8294], ["O", 0.3409, 0.6774, 0.9624], ["O", 0.5138, 0.911, 0.7158], ["O", 0.2843, 0.6036, 0.7155], ["Sc", 0.8593, 0.4996, 0.729], ["O", 0.9802, 0.516, 0.6464], ["O", 0.7659, 0.3192, 0.8605], ["Sc", 0.895, 0.8538, 0.7426], ["O", 0.4796, 0.032, 0.8484], ["O", 0.8344, 0.6838, 0.9643], ["O", 0.0173, 0.6634, 0.7044], ["O", 0.6616, 0.3287, 0.6478], ["Sc", 0.7221, 0.578, 0.7977], ["Sc", 0.1629, 0.0148, 0.9377], ["O", 0.858, 0.1614, 0.9642], ["O", 0.8497, 0.8143, 0.8044], ["O", 0.005, 0.6447, 0.8839], ["O", 0.6074, 0.3802, 0.7721], ["O", 0.2564, 0.5352, 0.7806], ["O", 0.5612, 0.6111, 0.7808], ["O", 0.3541, 0.1733, 0.6502], ["O", 0.4374, 0.8164, 0.9055], ["O", 0.8429, 0.1764, 0.6498], ["La", 0.245, 0.8042, 0.7318], ["O", 0.1658, 0.3225, 0.6506], ["Sc", 0.0187, 0.3367, 0.9413], ["Sc", 0.8538, 0.9995, 0.932], ["Sc", 0.893, 0.5281, 0.8501], ["O", 0.3842, 0.3771, 0.7272], ["O", 0.7809, 0.0478, 0.8337], ["O", 0.6712, 0.4507, 0.7071], ["La", 0.5547, 0.1385, 0.6884], ["La", 0.5766, 0.8333, 0.7621], ["O", 0.1894, 0.7474, 0.7811], ["O", 0.682, 0.8493, 0.9622], ["O", 0.8284, 0.6439, 0.7535]]}, "definitions": "The barrier for holes is the channel's valence edge less the insulator's, and that for electrons is the insulator's conduction edge less the channel's. By our own rule, the glass's valence edge passes over one filled level for every 20 anions, which in oxides usually puts it 0.2 to 0.7 eV under the highest, and with nitrogen can put it further. Its conduction edge passes over up to as many empty levels that are spread over fewer than ten atoms.", "run_times": ["r²SCAN and HSE06 on the channel's crystal (8 atoms): 8 s on 16 vCPUs (Intel Xeon).", "melt, quench and vibrations of the glass with PET-MAD, 6 runs (100 atoms): 2,043 to 2,118 s each on 4 vCPUs (AMD EPYC).", "r²SCAN relaxation of the glass in the DFT code, 6 runs (100 atoms): 109 to 695 s each on 16 vCPUs (AMD EPYC, Intel Xeon).", "levels of the glass in the DFT code, once with HSE06 and twice with dielectric-dependent PBE0, 6 runs (100 atoms): 292 to 590 s each on 16 vCPUs (AMD EPYC, Intel Xeon).", "melt and quench of the insulator on the channel with PET-MAD, 10 runs (270 atoms): 639 to 3,447 s each on 16 vCPUs (AMD EPYC, Intel Xeon).", "r²SCAN relaxation of the stack in the DFT code, 10 runs (366 atoms): 250 to 533 s each on 16 vCPUs (AMD EPYC, Intel Xeon)."]}